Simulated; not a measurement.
{"formula": "CaCu3Mn4O12", "space_group": "Im-3", "property": "a calculation that gave no result", "of": {"calculation": "magnetocrystalline anisotropy", "settings": {"functional": "r2SCAN", "self-consistent": false}}, "method": {"name": "magnetocrystalline anisotropy, for the crystal as relaxed in r²SCAN+U (U = 1.7 eV on Mn)", "program": "dft"}, "notes": ["The remaining notes are on the crystal's structure and ground state.", "r²SCAN binds monovalent Cu in oxides too weakly against divalent Cu and the metal, by about 0.1 eV for each Cu atom in our test against measurement. So it makes Cu₂O unstable against CuO and Cu, though the real one is stable.", "r²SCAN+U can choose the wrong magnetic order, or give one to a crystal that really has none."], "caution": "The crystal's structure or ground state is in some doubt; see the notes after the results.", "structure": {"cell": {"a": 7.2}, "sites": [["Ca", "2a", 0, 0, 0], ["Cu", "6b", 0, 0.5, 0.5], ["Mn", "8c", 0.25, 0.25, 0.25], ["O", "24g", 0, 0.1813, 0.302]], "relaxed_in": "r²SCAN+U (U = 1.7 eV on Mn)", "starting_structure": "a measured one from the Crystallography Open Database"}, "ground_state": {"method": "r²SCAN+U", "program": "dft", "energy_above_hull_meV_per_atom": 1, "magnetic_order": "ferrimagnetic"}, "notes_on_the_results": {"notes": ["The anisotropy is not settled, since the spins' response to spin–orbit coupling comes out unstable. An unstable response may be the method's fault, or the calculated collinear order may be no minimum.", "The remaining notes are on the crystal's structure and ground state.", "The crystal has moments on Cu, which has no U, and in our tests on such compounds so narrow a gap in r²SCAN+U was typically a seventh of HSE06's."]}, "run_times": {"this_calculation": ["r²SCAN single point with force-theorem magnetic anisotropy, stopped by an error, 3 runs (20 atoms, 6×6×6 k-mesh, spin-polarised): 19 to 77 s each on 16 vCPUs (AMD EPYC), summing to 2.0 min."]}}